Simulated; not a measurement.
{"formula": "BaSrLa2Ir", "space_group": "P4/mmm", "property": "electric field gradients and quadrupole couplings", "method": {"name": "r²SCAN", "program": "dft", "known_error": "These runs use's own PAW data, which differ from the ground state's."}, "notes": ["The gradients are for atoms at rest. Vzz is the tensor's principal value of largest size. A coupling is the size of eQVzz/h, for the isotope's tabulated quadrupole moment Q (Stone, IAEA, INDC(NDS)-0833, 2021).", "Spin–orbit coupling is left out, which can move the gradients at and beside Ir. In our tests it moved some heavy elements' by next to nothing, and Bi's in Bi₂Se₃ by over half."], "caution": "Some of these results are doubtful; see the notes after them.", "structure": {"cell": {"a": 5.683, "c": 6.32}, "sites": [["Ba", "1a", 0, 0, 0], ["Sr", "1c", 0.5, 0.5, 0], ["La", "2e", 0, 0.5, 0.5], ["Ir", "1d", 0.5, 0.5, 0.5]], "relaxed_in": "r²SCAN", "starting_structure": "a calculated one from the Alexandria database"}, "values": {"sites": {"Ba": {"Vzz_1e21_V_per_m2": 0.17, "asymmetry": 0.0, "isotope": "137Ba", "quadrupole_coupling_size_MHz": 0.958, "highest_NQR_line_MHz": 0.479}, "Sr": {"Vzz_1e21_V_per_m2": -14.0, "asymmetry": 0.0, "isotope": "87Sr", "quadrupole_coupling_size_MHz": 103, "highest_NQR_line_MHz": 17.2}, "La": {"Vzz_1e21_V_per_m2": -8.95, "asymmetry": 0.43, "isotope": "139La", "quadrupole_coupling_size_MHz": 44.6, "highest_NQR_line_MHz": 9.37}, "Ir": {"Vzz_1e21_V_per_m2": -34.5, "asymmetry": 0.0, "Vzz_axis": "along c (towards a neighbouring Sr)", "isotope": "191Ir", "quadrupole_coupling_size_MHz": 681, "highest_NQR_line_MHz": 341}}}, "ground_state": {"method": "r²SCAN", "program": "dft", "energy_above_hull_meV_per_atom": null, "magnetic_order": null}, "notes_on_the_results": {"notes": ["By Löwdin's projections in the DFT code, Ir's d orbitals hold 8.10 electrons, and dxy + dx²−y² − (dxz + dyz)/2 − dz² is −0.13, with z along the axis of Vzz. These counts move charge from anions to cations, so they compare only between sites with like neighbours, and to about 0.03 electron. A positive imbalance makes Vzz more positive, but uneven p orbitals, which aren't counted, often outweigh it.", "The gradient at Ir is less sure than the known error says.", "At Ba, Sr and La, a coarser mesh of k-points may change the gradient by up to a quarter, or by 0.04 × 10²¹ V/m² where it is small.", "The remaining notes are on the crystal's structure and ground state.", "We don't give the energy above the hull, which is in doubt."]}, "run_times": {"this_property": ["r²SCAN single point with electric field gradients (5 atoms, 1,800 k-points): 65 s on 4 vCPUs (Intel Xeon).", "r²SCAN single point with electric field gradients on a coarser k-mesh as a check (5 atoms, 896 k-points): 21 s on 4 vCPUs (Intel Xeon).", "r²SCAN single point (5 atoms, 432 k-points): 12 s on 4 vCPUs (AMD EPYC).", "Together these used 6.5 vCPU-minutes."]}}